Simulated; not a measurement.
{"formula": "MgZrIrIn", "space_group": "F-43m", "property": "point defect", "of": {"defect": "Zr vacancy"}, "method": {"name": "HSE06 supercell at one k-point, with the atoms held where r²SCAN left them after a search in PBEsol, and corrected for its size", "program": "VASP 6.6.1, with our DFT code for the band gap and the permittivities, and pydefect 0.10.1 for the correction"}, "notes": ["Charges from +2 to −4 were calculated, in a supercell of 52 atoms whose images lie 10.4 Å apart. There, at one mean-value k-point, away from Γ, VASP relaxed ten defect structures with PBEsol, and then, with r²SCAN, the best at each charge that the defect held. A relaxation stops, often at its first step in the second functional, once it is predicted to gain under 4 meV more in the first or 8 meV in the second, and that gain is counted. One that runs out of steps may have up to 50 meV left. The size correction (after Kumagai and Oba) uses a static permittivity of 36.", "Only the nearest neighbours are listed, so longer bonds may be left out.", "The remaining notes are on the crystal's structure and ground state.", "In an intermetallic compound, boride, carbide or silicide of a transition metal, the gap in r²SCAN can be too wide as well as too narrow."], "caution": "Some of these results are doubtful; see the notes after them.", "structure": {"cell": {"a": 6.596}, "sites": [["Mg", "4a", 0, 0, 0], ["Zr", "4c", 0.25, 0.25, 0.25], ["Ir", "4b", 0.5, 0.5, 0.5], ["In", "4d", 0.75, 0.75, 0.75]], "relaxed_in": "r²SCAN", "starting_structure": "a calculated one from the Open Quantum Materials Database"}, "values": {"host_band_gap_eV": 1.1, "stable_charges": null, "transition_levels": [{"charges": "0/-1", "above_valence_band_eV": null, "below_conduction_band_eV": null}, {"charges": "-1/-2", "above_valence_band_eV": null, "below_conduction_band_eV": null}, {"charges": "-2/-3", "above_valence_band_eV": null, "below_conduction_band_eV": null}, {"charges": "-3/-4", "above_valence_band_eV": null, "below_conduction_band_eV": null}]}, "ground_state": {"method": "r²SCAN", "program": "our DFT code", "energy_above_hull_meV_per_atom": 28, "magnetic_order": "none"}, "notes_on_the_results": {"notes": ["VASP then ran HSE06 on one of the defect's structures and on the perfect cell, with the atoms held. Those are the states that were stable in r²SCAN or might become so, and the hybrid hasn't tested any other charge. The valence-band top is the perfect cell's highest level, moved by r²SCAN's step from its k-point to the true top, and the gap of 1.1 eV is HSE06's by our DFT code. These values leave out spin–orbit coupling, which narrows the ground state's gap by 0.02 eV.", "As the Fermi level rises through the gap, the defect's charge seems to go from 0 to −1, then −2, then −3, then −4. (0/−1) isn't settled: at a charge of 0, a further hole may well be held like the one before it, but this method can't show by how much. (−1/−2) isn't settled: at a charge of −1, a further hole may well be held like the one before it, but this method can't show by how much. (−2/−3) isn't settled: at a charge of −2, a further hole may well be held like the one before it, but this method can't show by how much. (−3/−4) isn't settled: at a charge of −3, its hole might trap itself in so polar a crystal, and no distortion that would trap it was calculated. It isn't known whether the defect can turn positive.", "Counting from the valence-band top, the study from r²SCAN's energies, in the same gap, has (0/−1) not settled; (−1/−2) not settled; (−2/−3) not settled; (−3/−4) not settled. Not all of that study's levels are settled.", "At a charge of −4, one Mg atom nearby moves 1.0 Å towards the site, and then has 3 In at 2.80 Å, 3 Ir at 2.85 Å, 3 Mg at 2.99 Å and 3 Zr at 3.25 Å, while 3 other Mg atoms move 1.0 Å towards the site."], "on_the_method": {"known_error": "This sort of defect wasn't checked systematically, but donors' levels deeper than 0.1 eV were 0.3 eV from measured ones on average, and anion vacancies' 0.5 eV."}}, "run_times": {"this_property": ["Our DFT code, r²SCAN single point (4 atoms, 5×5×5 k-mesh): 4 s on 4 vCPUs (AMD EPYC).", "Our DFT code, HSE06 single point with band energies (4 atoms, 6×6×6 k-mesh, bands at 2 k-points): 23 s on 16 vCPUs (AMD EPYC).", "Our DFT code, r²SCAN single point with band energies (4 atoms, 7×7×7 k-mesh, bands at 4 k-points): 3 s on 4 vCPUs (AMD EPYC).", "Our DFT code, r²SCAN DFPT Γ-point phonons, permittivity and Born charges with their ground state (4 atoms, 6×6×6 k-mesh, further k-points of its own for the field's response): 15 s on 4 vCPUs (AMD EPYC).", "pydefect, finite-size charge corrections, 10 runs: 2 to 3 s each on 4 vCPUs (AMD EPYC), summing to 28 s.", "Its runs, timed or not, include those on the perfect crystal, and the semilocal search for the defect's structures."]}}